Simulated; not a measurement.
{"formula": "AgHgCl", "space_group": "Pmn2_1", "property": "orbital make-up of the electronic states", "method": {"name": "r²SCAN+rVV10, with Löwdin's projections of the states", "program": "our DFT code", "known_error": "In our tests on 61 crystals, our DFT code and VASP agreed within 0.05 eV on a centre and 1 point on a share nine times in ten, but another choice of orbitals often changes a share by 10 to 60% of itself, and typically moves a centre by 0.1 eV, or by 0.3 for an early metal's d and 0.7 for a metal's p."}, "notes": ["Our DFT code projects the states on free atoms' orbitals, made orthogonal by Löwdin's method, and our own script averages over energy, so counts and shares are approximate.", "A shell's centre is the mean energy of the middle 80% of its filled states, over all its element's atoms, and its marks are the means around their 10% and 90% points. Its count includes its share of the bonds, so a formally empty shell has one too.", "Energies are from the valence-band top, and states are counted down to −12 eV, or −17 for Hg 5d and Cl 3p. A shell may have gaps between its marks, so its centre is a mean and needn't be a level. Weight in a distant band can pull a mark far out, and the centre too.", "The shares of the highest filled and the lowest empty state are means over any states that are degenerate with them. Those within 0.3 eV can differ, since a flatter band nearby can outweigh that state.", "These states are calculated without spin–orbit coupling, which would split Hg 5d.", "The remaining notes are on the crystal's structure and ground state.", "r²SCAN+rVV10 puts Cu's and Ag's filled d levels too high, so such a compound's gap is typically 1 to 2 eV too narrow, and can close."], "caution": "Some of these results are doubtful; see the notes after them.", "values": {"filled_shells": {"Ag 4d": {"electrons_per_atom": 9.9, "centre_eV": -3.92, "lower_mark_eV": -5.5, "upper_mark_eV": -2.4}, "Hg 5d": {"electrons_per_atom": 10.0, "centre_eV": -6.83, "lower_mark_eV": -7.3, "upper_mark_eV": -5.9}, "Cl 3p": {"electrons_per_atom": 5.6, "centre_eV": -3.62, "lower_mark_eV": -5.5, "upper_mark_eV": -1.7}}, "shares_within_0.3_eV_of_the_valence_band_top_percent": {"Ag 4d": 20, "Cl 3p": 19, "Hg 5d": 1, "the rest": 61}, "shares_within_0.3_eV_of_the_conduction_band_bottom_percent": {"Ag 4d": 8, "Cl 3p": 7, "Hg 5d": 1, "the rest": 85}, "shares_of_the_highest_filled_state_percent": {"Ag 4d": 21, "Cl 3p": 18, "the rest": 61}, "shares_of_the_lowest_empty_state_percent": {"Ag 4d": 11, "Cl 3p": 7, "the rest": 82}}, "structure": {"cell": {"a": 3.612, "b": 6.993, "c": 5.574}, "sites": [["Ag", "2a", 0, 0.2143, 0], ["Hg", "2a", 0, 0.5735, 0.2211], ["Cl", "2a", 0, 0.877, 0.8244]], "relaxed_in": "r²SCAN+rVV10", "starting_structure": "a calculated one from the Alexandria database"}, "ground_state": {"method": "r²SCAN+rVV10", "program": "our DFT code", "energy_above_hull_meV_per_atom": 57, "magnetic_order": "none"}, "notes_on_the_results": {"notes": ["The rest of the states lies in shells that aren't named, such as most elements' outer s, or in no orbital, as between the atoms. At the valence-band top and conduction-band bottom it is so large that the named shells are a poor description. Most metals' empty p shells aren't projected on, so their neighbours' counts and shares take in part of that weight."]}, "run_times": {"this_property": ["Our DFT code, r²SCAN+rVV10 single point with density of states (6 atoms, 240 k-points, 1,200-point k-mesh for the density of states): 20 s on 16 vCPUs (Intel Xeon)."]}}